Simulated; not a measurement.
{"film": "amorphous In–Ga–Zn oxide (In:Ga:Zn = 1:1:2)", "defect": "one H in an oxygen vacancy", "method": "Plane-wave PAW DFT in VASP 6.6.1, with the potentials In_d, Ga_d_GW, Zn, O and H, at 450 eV, in a periodic amorphous cell of about 72 metal atoms, made self-consistent at the one k-point (¼, ¼, ¼). Each run begins with a rough one in PBEsol, which in a charged cell gives a BRMIX warning, as it starts from neutral atoms. Every run is a single point at a structure that r²SCAN relaxed in our DFT code, in a cell that a learned potential had quenched. A defect's structure is a minimum from a search about one site. It needn't be the lowest there, nor its charge the stable one. The cell has one defect for about 100 O, and a uniform background cancels any charge. Its O are matched to the perfect film's by the least movement, which also names any vacant site, and a distance from the defect is from the nearest of that site and its H. r²SCAN and LAK are meta-GGAs, and HSE06 is a screened hybrid. A shift is a core electron's binding energy, as XPS sees it, less its element's mean in the perfect cell. An initial-state shift has no hole, and is that of the depth of r²SCAN's 1s level, for the metals too. A shift with the hole comes from the cost in total energy of taking an electron from one atom's O 1s, In 3d, Ga 2p or Zn 2p shell and out of the cell, while the valence electrons relax, without spin, and the atoms and the other core electrons are held. That cost less the 1s level's depth is set against its mean over eight O, or two atoms of that metal, drawn at random from the perfect cell, and the difference is added to the initial-state shift. A defect's cell is aligned with the perfect one on the levels of the half of the atoms that lie furthest from the defect. The atoms described are any hydroxyl's O, the nearest metal to any H on metal and, where electrons are trapped, the nearby metal or pair of metals whose spheres gain most s electrons in r²SCAN. Beside an H, those must also match the metals that hold the electrons in our DFT code. If that leaves no O or no metal, the most changed one is added, which is that within 4 Å whose 1s level the defect moves most, up or down. In, Ga and Zn count as bonded to O within 2.65, 2.35 and 2.5 Å, and to H within 2.45, 2.2 and 2.25, and H to O within 1.3.", "film's_making": "The film is modelled by 8 cubic, periodic and stoichiometric cells of 162 atoms, with no surface and no hydrogen of their own. A learned potential cooled each from a melt, at 30 K/ps from 1,900 to 700 K, at no pressure. Most compositions were cooled more slowly, but those like this one then tend to crystallise. r²SCAN relaxed the cells to zero pressure, though a cube keeps a shear stress of about 1 GPa, and aged them: it put a vacancy (neutral, and +2) or a proton at each O, or a hydride beside each metal atom, relaxed, undid that and relaxed again, and kept any form that was over 0.04 eV lower with no O–O or metal–metal bond. A wider search can still find lower ones. A sputtered or ALD film isn't made so, and its structure may differ.", "known_errors": "An initial-state shift can have the wrong sign beside a defect: in our first 450 or so defects, r²SCAN's hole added 0.4 to 1.0 eV at a hydroxyl, and took 0.3 to 1.0 eV from a metal with trapped electrons, 0.2 ± 0.1 from a hydride's metal and 0.1 ± 0.2 from an O beside a vacancy. Beside a charged defect that was alone, with no free carriers, the shifts would be roughly 0.2 eV higher for each positive charge and lower for each negative one, which can be 100% of them, and that isn't added. The few drawn atoms leave the zero of the shifts with a hole unsure by about 0.04 eV, or 8% of a shift of 0.5 eV. In five defects' cells, a cutoff of 600 eV or four k-points moved r²SCAN's shifts by at most 0.01 eV, or 2% of their mean size. Between gases, such shifts were within about 5% of those of PySCF with all electrons, though each metal had only two or three gases. No larger cell was tried, and no second code has repeated a film.", "lab_check": "Against hydroxyls' measured O 1s shifts in eight crystalline hydroxides and oxyhydroxides, r²SCAN's were 14% (0.16 eV) off on average, mostly too small, which passes our bar of 25%. LAK's and HSE06's were 12% off. In amorphous InGaZnO₄, ZnGa₂O₄ and ZnAl₂O₄, seven separations of O 1s from a metal's line, less the same in that metal's own oxide, were 92% (0.23 eV) off in r²SCAN, which misses that bar, though the sources themselves scatter by 0.1 to 0.3 eV. The shifts of metal–metal bonds in GaSe and InSe had the right sign and were 33% too small, but are too few for a test. No shift at a vacancy or a hydride was checked.", "series": "XPS shifts: single H atoms in oxygen vacancies in amorphous In–Ga–Zn oxide (In:Ga:Zn = 1:1:2)", "cell": {"name": "cell 3, site 120", "atoms_with_no_defect": "In18 Ga18 Zn36 O90", "side_Å": 12.61, "film's_density_g/cm³": 5.67}, "charge": "+1", "hydrogen_is": "H on metal", "metals_about_the_vacant_site_in_the_perfect_film": "InZn2", "atoms_within_4_Å_of_the_defect_or_described_below,_by_their_numbers_in_this_cell,_xyz_in_Å": "the vacant site: 0.14 -0.06 0.13; H 161: 0.00 0.00 0.00; Zn 44: -0.89 1.37 -0.20; In 10: 0.37 -0.01 2.07; O 76: -0.98 1.67 1.78; O 93: 2.40 0.84 -1.12; O 108: 2.31 -0.75 1.73; Zn 43: 0.02 -2.51 -1.30; O 126: -1.72 -2.16 -0.82; Zn 52: 1.13 0.54 -2.62; Zn 71: 2.98 -0.77 -0.07; O 123: 1.91 -2.20 -1.03; O 92: 0.33 2.97 -0.61; O 83: 1.77 2.07 1.64; O 100: -0.05 -1.00 -2.91; O 124: -1.25 -1.65 2.38; Ga 19: 2.04 2.37 -0.16; O 73: -2.55 1.93 -0.99; O 142: -3.58 -0.56 0.66; O 150: 0.91 -3.45 1.32; Zn 38: 0.01 3.34 1.57; In 5: -2.26 -1.32 -2.70; O 97: 0.10 2.01 -3.23; Ga 22: -2.96 -0.94 2.33; O 82: 0.44 0.47 4.08", "about_this_form": ["A wider search in r²SCAN has since found a lower form at this site and charge."], "atoms": [{"line": "O 1s of atom 142", "is": "the most changed O within 4 Å", "neighbours_(and_how_many_O_each_metal_has)": "Ga at 1.82 Å (4 O), Ga at 1.86 Å (4 O), Ga at 2.26 Å (6 O)", "from_the_defect_Å": 3.68, "in_the_perfect_film": "Ga at 1.85 Å (4 O), Ga at 1.91 Å (4 O), Ga at 2.00 Å (5 O)", "moved_from_there_Å": 0.1, "initial-state_shift_in_r²SCAN_eV": 0.1, "of_which_the_change_from_the_perfect_film_eV": -0.55, "shift_with_the_hole_eV": {"r²SCAN": 0.24, "LAK": 0.28, "HSE06": 0.26}}, {"line": "Zn 2p of atom 44", "is": "the nearest metal to an H on metal", "neighbours": "O at 1.92, 2.00 and 2.06 Å; H at 1.65 Å; nearest metal Zn at 2.81 Å", "from_the_defect_Å": 1.65, "in_the_perfect_film": "O at 1.88, 1.89, 2.01 and 2.07 Å; nearest metal Zn at 2.76 Å", "moved_from_there_Å": 0.12, "initial-state_shift_in_r²SCAN_eV": 0.87, "of_which_the_change_from_the_perfect_film_eV": 0.65, "shift_with_the_hole_eV": {"r²SCAN": 0.4, "LAK": 0.37, "HSE06": 0.41}}], "other_atoms_within_4_Å": {"columns": "the atom (and its neighbours), its distance from the defect in Å, its initial-state shift in r²SCAN, and the change in that from the perfect film, in eV", "rows": ["In 10 (5 O and 1 H, was 5 O) 1.95 0.30 0.53", "O 76 (InZn3) 2.63 -0.32 0.12", "O 93 (GaZn3) 2.74 0.56 0.20", "O 108 (InGaZn) 2.79 -0.09 0.08", "Zn 43 (4 O) 2.83 0.44 0.32", "O 126 (InGaZn, was InGaZn2) 2.88 -0.34 -0.50", "Zn 52 (4 O) 2.90 0.39 0.30", "Zn 71 (4 O) 2.94 0.43 0.13", "O 123 (GaZn3) 3.02 0.41 0.24", "O 92 (Ga2Zn2) 3.05 0.38 0.07", "O 83 (InGa2Zn) 3.08 0.20 -0.14", "O 100 (In2Zn3, was In2Zn2) 3.08 0.29 0.28", "O 124 (InGaZn2, was GaZn2) 3.09 0.30 0.33", "Ga 19 (4 O) 3.10 -0.12 0.01", "O 73 (GaZn3) 3.35 0.43 -0.01", "O 150 (Ga2Zn, was Ga2Zn2) 3.68 0.13 -0.19", "Zn 38 (5 O) 3.69 0.30 -0.03", "In 5 (5 O) 3.76 0.09 0.00", "O 97 (GaZn3) 3.81 -0.05 0.12", "Ga 22 (4 O) 3.88 0.09 -0.03", "O 82 (In2Ga) 4.00 -0.26 -0.13"]}, "initial-state_shifts_in_r²SCAN_of_the_cell's_89_O": {"mean_change_from_the_perfect_film_of_the_14_within_4_Å_eV": -0.01, "greatest_eV": {"here": 0.79, "at_the_same_sites_in_the_perfect_film": 0.84}, "number_over_+0.8_eV": {"here": 0, "at_the_same_sites_in_the_perfect_film": 1}}, "rough_addition_to_the_shifts_beside_the_defect_if_it_were_alone,_with_no_background_or_free_carriers,_as_a_point_charge_in_the_film's_calculated_static_permittivity_eV": 0.23, "mean_seconds_for_one_hole_on_16_vCPUs,_with_the_last_two_starting_from_r²SCAN's_orbitals": {"the start in PBEsol": 224, "r²SCAN": 430, "LAK": 442, "HSE06": 2384}, "run_times": ["r²SCAN ground state, with core levels and field gradients, in VASP, 2 runs (162 atoms): 491 to 631 s each on 16 vCPUs (AMD EPYC, Intel Xeon).", "single points with a core hole in r²SCAN, then LAK, then HSE06, in VASP, 2 runs (162 atoms): 3,443 to 3,519 s each on 16 vCPUs (Intel Xeon).", "LAK ground state, with core levels and field gradients, in VASP (162 atoms): 810 s on 16 vCPUs (AMD EPYC).", "HSE06 ground state, with core levels and field gradients, in VASP (162 atoms): 2,849 s on 16 vCPUs (Intel Xeon)."]}